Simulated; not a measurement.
{"formula": "BiCd2SbO6", "space_group": "R3", "property": "phonon spectrum", "method": {"name": "harmonic phonons by finite displacements in r²SCAN", "program": "The DFT code for the forces and phonopy 4.13 for the interpolation, with our own scripts for the force constants and sums", "known_error": "In our tests of r²SCAN on insulators without moments, the highest optical frequency at Γ, without any longitudinal shift, was typically 1.3% from the measured one (91 crystals) and the entropy at 298 K 1.2% (62), with nine in ten within about 6 and 4%, but one soft polar mode was 30% too low."}, "notes": ["The force constants are from frozen waves at 4 distinct wavevectors, on a superlattice that is at least 11 Å across.", "The LO–TO splitting is from Born charges and ε∞ found by perturbation theory with r²SCAN.", "The sums over the modes are given whether or not the crystal survives to each temperature, and leave out anharmonicity and thermal expansion.", "An instability between the calculated wavevectors could be missed, as could a weak one to a uniform strain.", "The Debye temperature is that of a Debye spectrum with the same mean frequency, and can lie far from the usual one, which rests on the sound waves.", "The dispersion's lines are in the reciprocal axes of the conventional cell, and run from Γ up to the wave that doubles the primitive cell. A point with * is interpolated, which is least sure for the lowest branches, and can make a real mode imaginary. At ζ = 0 the longitudinal modes have their shift for that direction.", "Wavevectors q are in the reciprocal axes of the conventional cell.", "The vibrations are calculated without spin–orbit coupling, which can shift them with such heavy atoms.", "The remaining notes are on the crystal's structure and ground state.", "With spin–orbit coupling a gap in r²SCAN is usually too narrow, so it needn't be nearer the real one than the gap without."], "values": {"has_imaginary_modes": false, "highest_frequency_cm-1": 660, "optical_frequencies_at_gamma_cm-1": [86, 114, 117, 117, 130, 130, 148, 175, 175, 207, 207, 251, 251, 299, 318, 352, 352, 362, 436, 436, 442, 494, 494, 544, 555, 555, 659], "frequencies_at_zone_boundary_cm-1": {"q = (0, 1/2, 1)": [54, 65, 72, 80, 94, 97, 111, 118, 131, 141, 162, 180, 209, 222, 270, 275, 283, 310, 346, 368, 394, 411, 425, 476, 502, 529, 541, 564, 612, 658], "q = (1/2, 0, 1/2)": [55, 58, 74, 78, 91, 110, 119, 136, 140, 161, 166, 191, 196, 214, 262, 275, 285, 321, 330, 362, 381, 420, 425, 461, 475, 502, 568, 592, 636, 648], "q = (0, 0, 3/2)": [62, 62, 77, 81, 81, 94, 138, 144, 145, 145, 173, 173, 210, 210, 258, 258, 273, 359, 367, 367, 412, 421, 421, 445, 445, 478, 580, 580, 649, 652]}, "dispersion_cm-1": {"(ζ, 0, 0)": {"ζ = 0": [0, 0, 0, 86, 114, 117, 124, 130, 131, 148, 175, 192, 207, 217, 251, 251, 299, 318, 352, 362, 409, 436, 442, 472, 494, 523, 544, 555, 638, 659], "ζ = 3/4*": [48, 62, 73, 87, 98, 103, 118, 129, 140, 151, 169, 184, 205, 220, 255, 274, 285, 321, 354, 367, 391, 418, 430, 460, 476, 509, 537, 590, 638, 655], "ζ = 3/2": [54, 65, 72, 80, 94, 97, 111, 118, 131, 141, 162, 180, 209, 222, 270, 275, 283, 310, 346, 368, 394, 411, 425, 476, 502, 529, 541, 564, 612, 658]}, "(ζ, ζ, 0)": {"ζ = 0": [0, 0, 0, 86, 114, 117, 124, 130, 131, 148, 175, 192, 207, 217, 251, 251, 299, 318, 352, 362, 409, 436, 442, 472, 494, 523, 544, 555, 638, 659], "ζ = 1/3*": [53, 65, 72, 84, 90, 99, 112, 122, 142, 154, 171, 182, 203, 217, 269, 277, 295, 308, 332, 368, 388, 412, 430, 450, 484, 532, 543, 581, 625, 657], "ζ = 1/2": [54, 65, 72, 80, 94, 97, 111, 118, 131, 141, 162, 180, 209, 222, 270, 275, 283, 310, 346, 368, 394, 411, 425, 476, 502, 529, 541, 564, 612, 658]}, "(0, 0, ζ)": {"ζ = 0": [0, 0, 0, 89, 117, 117, 117, 130, 130, 175, 175, 199, 207, 207, 251, 251, 318, 352, 352, 356, 373, 436, 436, 481, 494, 494, 555, 555, 644, 659], "ζ = 3/4*": [39, 46, 72, 89, 96, 101, 113, 134, 145, 173, 178, 180, 204, 214, 246, 262, 292, 347, 357, 369, 397, 418, 436, 457, 478, 479, 561, 581, 645, 657], "ζ = 3/2": [62, 62, 77, 81, 81, 94, 138, 144, 145, 145, 173, 173, 210, 210, 258, 258, 273, 359, 367, 367, 412, 421, 421, 445, 445, 478, 580, 580, 649, 652]}}, "density_of_states": {"bin_width_cm-1": 40, "percent_of_modes": [1, 10, 13, 10, 7, 6, 7, 6, 4, 6, 7, 4, 4, 4, 4, 3, 4]}, "mean_frequency_cm-1": 291, "mean_frequency_by_element_cm-1": {"Bi": 104, "Cd": 125, "Sb": 229, "O": 388}, "debye_temperature_of_the_mean_frequency_K": 558, "widest_gap_cm-1": 21, "branch_groups": [{"branches": 14, "range_cm-1": [0, 223], "kinetic_energy_percent": {"Cd": 41, "O": 25, "Bi": 21, "Sb": 14}}, {"branches": 14, "range_cm-1": [244, 593], "kinetic_energy_percent": {"O": 90}}, {"branches": 2, "range_cm-1": [612, 660], "kinetic_energy_percent": {"O": 96}}], "zero_point_energy_meV_per_atom": 54.1, "vibrational_free_energy_meV_per_atom": {"50 K": 54, "100 K": 51, "200 K": 38, "298 K": 16, "600 K": -89, "1000 K": -285}, "vibrational_entropy_J_per_K_mol_atoms": {"50 K": 2.6, "100 K": 7.8, "200 K": 17.4, "298 K": 25.0, "600 K": 40.6, "1000 K": 52.9}, "isochoric_heat_capacity_J_per_K_mol_atoms": {"50 K": 5.0, "100 K": 10.4, "200 K": 17.2, "298 K": 20.5, "600 K": 23.6, "1000 K": 24.5}, "isochoric_specific_heat_at_298_K_J_per_g_K": 0.315, "mean_on_site_force_constant_N_per_m": {"Bi": 180, "Cd": 134, "Sb": 509, "O": 165}, "rms_displacement_along_one_axis_at_298_K_Å": {"Bi": 0.08, "Cd": 0.09, "Sb": 0.064, "O": 0.095}, "rms_displacement_along_one_axis_at_0_K_Å": {"Bi": 0.031, "Cd": 0.039, "Sb": 0.03, "O": 0.059}, "rms_displacement_by_axis_at_298_K_Å": {"Bi": {"c": 0.082, "perpendicular to c": 0.078}, "Cd": {"c": 0.103, "perpendicular to c": 0.083}, "Sb": {"c": 0.07, "perpendicular to c": 0.061}, "O": {"c": 0.105, "perpendicular to c": 0.089}}}, "structure": {"cell": {"a": 5.663, "c": 14.912}, "sites": [["Bi", "3a", 0, 0, 0], ["Cd", "3a", 0, 0, 0.2191], ["Cd", "3a", 0, 0, 0.7314], ["Sb", "3a", 0, 0, 0.5125], ["O", "9b", 0.0121, 0.7299, 0.5994], ["O", "9b", 0.0492, 0.3489, 0.1119]], "relaxed_in": "r²SCAN", "starting_structure": "a calculated one from the Alexandria database"}, "ground_state": {"method": "r²SCAN", "program": "dft", "energy_above_hull_meV_per_atom": 25, "magnetic_order": "none"}, "notes_on_the_results": {"notes": ["The optical frequencies at Γ are without the shift of the longitudinal modes, which takes none above the highest.", "The zone's boundary is listed only where a wave doubles the cell. The softest mode there has 45% of its kinetic energy on Cd, 31% on Bi, 14% on O and 11% on Sb. Cd moves furthest.", "The remaining notes are on the crystal's structure and ground state.", "Without spin–orbit coupling, a wide gap in r²SCAN of an oxide of Bi is typically within about 10% of the measured edge of absorption."]}, "run_times": {"this_property": ["r²SCAN single point, 21 runs (10 atoms, 128 k-points): 18 to 35 s each on 4 vCPUs (Intel Xeon), summing to 9.2 min.", "r²SCAN single point, 72 runs (20 atoms, 64 k-points): 7 to 32 s each on 16 vCPUs, summing to 17 min.", "r²SCAN DFPT permittivity and Born charges with their ground state (10 atoms, 5×5×5 k-mesh, further k-points of its own for the field's response): 24 s on 4 vCPUs (AMD EPYC).", "phonopy, phonon spectrum and thermal properties from given force constants (10 atoms): 6 s on 4 vCPUs (Intel Xeon).", "phonopy, phonon density of states from given force constants (10 atoms): 3 s on 4 vCPUs (Intel Xeon).", "phonopy, phonon dispersion from given force constants (10 atoms): 2 s on 4 vCPUs (Intel Xeon).", "Together these used 5.1 vCPU-hours."]}}